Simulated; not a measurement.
{"formula": "V3C2", "space_group": "Cmcm", "property": "optical response and colour of a metal", "method": {"name": "r²SCAN", "program": "dft", "known_error": "In our tests on 21 metals, its reflectance near 633 nm missed the measured one by 4 percentage points in the median, but by 19 to 28 in copper, TiN and AuAl₂, and in an earlier test by 38 in VN."}, "notes": ["The spectrum is that of independent particles, without local fields or spin–orbit coupling. The free electrons' damping isn't calculated, but taken as 0.1 eV. The transitions between bands are smeared by 0.1 eV, and their lifetimes, which would smooth peaks and dips, are left out.", "A reflectance is a flat surface's at normal incidence, and the colour is that of its mirror reflection in daylight. They and ε are means over polarisations. The film is free-standing and has that mean ε, and the sunlight is AM1.5G. The sphere is far smaller than the wavelength, and a value for a range is a mean over photon energy.", "The lowest plasmon is taken as the first energy at which ε₁ rises through zero with an ε₂ under 2, or under 5 if that zero is sharp. The strongest peak of energy loss can lie far higher. Over 8 eV ε₁ often grazes zero, so the plasmon can be many eV wide, and another zero could have counted. Its energy hasn't been tested against measurement."], "caution": "The crystal's structure or ground state is in some doubt; see the notes after the results.", "values": {"unscreened_plasma_energy_of_free_electrons_eV": 3.82, "least_unscreened_plasma_energy_over_polarisations_eV": 3.37, "polarisation_of_plasmon_and_onset": "along c", "lowest_plasmon_eV": 11.31, "interband_onset_eV": null, "reflectance_percent": {"450 nm": 51, "550 nm": 56, "633 nm": 56, "650 nm": 57}, "permittivity_at_633_nm": {"ε1": 0.94, "ε2": 24}, "interband_ε2": {"0.5 eV": 57, "0.75 eV": 49, "1 eV": 44, "1.25 eV": 37, "1.5 eV": 33, "2 eV": 24, "3 eV": 17, "5 eV": 10}, "colour_CIELAB": {"L*": 80, "a*": -1, "b*": 4, "C*": 4}, "sunlight_absorbed_by_an_opaque_piece_percent": 41, "daylight_through_a_10_nm_film_percent": 19, "width_of_hyperbolic_range_eV": 0.0, "absorption_of_a_small_sphere_in_water_um2_per_um3": {"400 to 700 nm": 13, "700 to 1350 nm": 4.0}, "mean_interband_ε2_from_800_to_2500_nm": 43}, "structure": {"cell": {"a": 2.92, "b": 9.378, "c": 7.083}, "sites": [["V", "4c", 0, 0.0894, 0.25], ["V", "8f", 0, 0.3603, 0.072], ["C", "4a", 0, 0, 0], ["C", "4c", 0, 0.7374, 0.25]], "relaxed_in": "r²SCAN", "starting_structure": "a calculated one from the Alexandria database"}, "ground_state": {"method": "r²SCAN", "program": "dft", "energy_above_hull_meV_per_atom": 27, "magnetic_order": "none"}, "notes_on_the_results": {"notes": ["The free electrons' plasma energy is 3.82 eV (3.5 along a, 3.4 along b and 4.5 along c). The plasmon is given for light polarised along c, where the crystal conducts best. That polarisation's ε₁ first rises through zero at 1.80 eV, but with an ε₂ of 26 that is too damped to count as a plasmon. The lowest zero that is sharp, or has little loss, is the plasmon at 11.31 eV.", "Up to 8 eV, the mean ε₂ of the transitions between bands has a local peak of 14 at 6.4 eV. For light polarised along c, the ε₂ of the transitions between bands is already over 1 at 0.3 eV, the lowest energy that is looked at, so no onset is given. A clear window, in which it stays under 1 just above the plasmon, is looked for only where the plasmon lies under 5 eV.", "At 633 nm, by axis, ε is 5.2 + 25i along a, −3.2 + 24i along b and 0.85 + 24i along c. Depending on the polarisation, it reflects 54% along a, 59% along b and 56% along c, a contrast of 5 points.", "The absorption of a small sphere of it in water has no strong, clear peak between 0.5 and 5 eV, but rises to 42 μm² per μm³ by 5 eV. The sphere's plasmon needs ε₁ near −3.5 and a small ε₂.", "From 0.56 eV to 2.30 eV, ε₁ is negative for one polarisation and positive for another, and that is the widest of several such stretches. But to count as hyperbolic it has to be larger in size than ε₂ in both, and no such range is 0.05 eV wide. Within that stretch it comes nearest at 0.79 eV, where ε is 12 + 35i along a, 8.0 + 61i along b and −18 + 55i along c.", "The remaining notes are on the crystal's structure and ground state.", "Learned potentials relaxed some other structures of this formula and put them higher, and DFT didn't calculate them, so one may still be lower."]}, "run_times": {"this_property": ["r²SCAN single point with independent-particle optics (10 atoms, 600 k-points, 64 empty bands): 15 min on 4 vCPUs (AMD EPYC)."]}}